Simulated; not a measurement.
{"formula": "SrCa5O6", "space_group": "C2/m", "property": "point defect", "of": {"defect": "Li on Ca's site", "site": ["Ca", "4h", 0, 0.1683, 0.5]}, "method": {"name": "r²SCAN supercell at one k-point, searched from several starting structures in PBEsol, corrected for its size, and set against HSE06's band edges", "program": "VASP 6.6.1, with our DFT code for the band edges and the permittivity, and pydefect 0.10.1 for the correction", "known_error": "Twenty-four acceptors' levels were 0.26 eV from measured ones on average, and mostly too deep, and localised holes were up to 0.8 eV too deep; formation energies were 0.5 eV off for Schottky and Frenkel pairs, nearly all in halides, and a like calculation of neutral oxygen vacancies was 0.8 eV off."}, "notes": ["The remaining notes are on the crystal's structure and ground state.", "The gap in r²SCAN is typically 20 to 30% too narrow, by our tests."], "caution": "Some of these results are doubtful; see the notes after them.", "values": {"host_band_gap_eV": 5.19, "stable_charges": [0, -1], "further_charges_may_be_stable": true, "transition_levels": [{"charges": "0/-1", "above_valence_band_eV": 0.93, "below_conduction_band_eV": 4.27, "kind": "hole localised at the defect"}], "formation_energy_with_fermi_level_at_valence_band_top_eV": {"+1": 2.25, "0": 1.57, "-1": 2.5}, "formation_energy_with_fermi_level_in_mid_gap_eV": -0.1, "growth_for_these_energies": {"favours_the_defect": "most", "chemical_potentials_from_elements_at_0_K_eV": {"Li": -2.42, "Ca": -5.34}, "in_equilibrium_with": ["the phases into which the crystal would decompose, in its place", "O₂ gas at 1000 K and 1 bar", "solid CaO from the Materials Project", "solid Li₂O from the Materials Project"]}, "unpaired_electrons": {"0": 1, "-1": 0}, "capture_of_a_carrier": {"charge_before": 0, "captures": "electron", "zero_phonon_line_eV": 4.27, "relaxation_energy_eV": 1.05, "mean_phonon_energy_meV": 46, "huang_rhys_factor": 23.0, "classical_barrier_to_nonradiative_capture_eV": 2.48, "emission_peak_if_radiative_eV": 3.22, "emission_width_at_300_K_eV": 0.61}}, "structure": {"cell": {"a": 5.954, "b": 10.314, "c": 5.949, "beta": 109.48}, "sites": [["Sr", "2a", 0, 0, 0], ["Ca", "2d", 0, 0.5, 0.5], ["Ca", "4g", 0, 0.3334, 0], ["Ca", "4h", 0, 0.1683, 0.5], ["O", "4i", 0.2582, 0, 0.7435], ["O", "8j", 0.2433, 0.3281, 0.7462]], "relaxed_in": "r²SCAN", "starting_structure": "a calculated one from the Alexandria database"}, "ground_state": {"method": "r²SCAN", "program": "our DFT code", "energy_above_hull_meV_per_atom": 19, "magnetic_order": "none"}, "notes_on_the_results": {"notes": ["Charges from +1 to −1 were calculated, in a supercell of 60 atoms whose images lie 9.7 Å apart. There, at one mean-value k-point, away from Γ, VASP relaxed eleven defect structures with PBEsol, and then, with r²SCAN, the best at each charge that the defect held. A relaxation stops, often at its first step in the second functional, once it is predicted to gain under 4 meV more in the first or 8 meV in the second, and that gain is counted. One that runs out of steps may have up to 50 meV left. The size correction (after Kumagai and Oba) uses a static permittivity of 15.3 to 15.6 by axis. Of three sites it is on the one that is lowest at a charge of −1, by 0.01 and 0.06 eV in PBEsol. Its other charges were started only there, and on another site its levels may differ.", "Aligned by the mean electrostatic potential, HSE06's valence-band top lies 0.73 eV below r²SCAN's, and its conduction-band bottom 0.38 eV above r²SCAN's, whose gap is 4.09 eV with the supercell's settings. Unless it is said below, a deep level stays put while those edges move, so its depth changes by that edge's shift.", "At the level (0/−1) the hole is localised on a single O (one with 4 Ca, 1 Li and 1 Sr neighbours). Its energy is taken from the orbital that it empties, in the distorted cell with that orbital filled, since r²SCAN would spread it out, and moves with the valence-band top from r²SCAN to HSE06. It isn't known whether the defect can turn positive, since no starting structure put a second hole into the first one's distortion.", "At a charge of −1, it has 4 O at 2.08 to 2.54 Å, where Ca had 6 O at 2.35 to 2.45 Å (of which 2 O are now 2.88 Å away), and lies 0.4 Å off the site. At a charge of 0 the defect has the localised hole. 78% of its orbital is on one O. The O's bond to Li, of 2.09 Å, lengthens by 0.76 Å, its 4 bonds to Ca, of 2.39 to 2.42 Å, lengthen by 0.08 Å, and its bond to Sr, of 2.50 Å, shortens by 0.05 Å. The O moves 0.21 Å relative to those neighbours.", "At a charge of +1 it or the atoms near it can rearrange, but the best such structure that was found misses being stable by 0.68 eV where it comes nearest: it has 6 O at 1.97 to 2.59 Å, where Ca had 6 O at 2.35 to 2.45 Å, and lies 0.3 Å off the site, and 2 O atoms have moved 0.9 Å towards the defect's site, and two O have formed a bond of 1.55 Å.", "These energies put the crystal 19 meV per atom above its competing phases of other formulas, which is within the functional's error, so it is taken as level with them, which narrows the chemical potentials' range or fixes them.", "At a charge of 0 the defect can capture an electron from the conduction-band bottom, which frees 4.27 eV. The atoms then move, by 2.4 amu^½ Å in mass-weighted distance, and give 1.05 eV to phonons, so the emission peaks at 3.22 eV. Of that relaxation, 0.44 eV is the correction for the cell's size, mostly for the ions' polarisation beyond it. The motion and its forces are only those within the cell. By the forces that set off that motion, the phonons' mean energy is 46 meV, and so the Huang–Rhys factor is 23. That makes the band 0.51 eV wide at half its height in the cold, and 0.61 eV at 300 K. The two states' parabolas cross 2.5 eV up, which is the classical barrier to capture without light. Any error in HSE06's gap passes into these energies. Stiff modes rule the phonons' mean energy, so the Huang–Rhys factor is a lower bound. In our tests in GaN, this method's emission peaks were 0.15 to 0.9 eV too low.", "By this method a hole also traps itself in the perfect crystal, by 0.29 eV, so no more than the rest of its depth binds it to the defect.", "O₂ is taken as no richer than at 1000 K and 1 bar, and all else is at 0 K. With the Fermi level less than 2.70 eV below the conduction-band bottom its energy is below zero, so it would form until it had pushed the Fermi level back.", "Only the nearest neighbours are listed, so longer bonds may be left out. HSE06 often makes so wide a gap too narrow, by a few tenths of an eV or, in the widest, by over 2 eV, so levels may lie further from one edge or both than is given, and one just inside the true gap may be missed. The edges' error also passes into the formation energies of charged states, and of those with a shallow or localised carrier."]}, "run_times": {"this_property": ["Our DFT code, r²SCAN single point (12 atoms, 60 k-points): 9 s on 4 vCPUs (AMD EPYC).", "Our DFT code, HSE06 single point with band energies (12 atoms, 36 k-points, bands at 1 k-point): 34 s on 16 vCPUs (AMD EPYC).", "Our DFT code, r²SCAN single point with band energies (12 atoms, 5×5×5 k-mesh, bands at 4 k-points): 13 s on 4 vCPUs (AMD EPYC).", "Our DFT code, r²SCAN DFPT Γ-point phonons, permittivity and Born charges with their ground state (12 atoms, 60 k-points, further k-points of its own for the field's response): 26 s on 16 vCPUs (AMD EPYC).", "pydefect, finite-size charge corrections, 17 runs: 2 to 4 s each on 4 vCPUs (AMD EPYC), summing to 52 s.", "Its runs, timed or not, include those on the perfect crystal, and any on an element, but not those behind its hull of competing phases."]}}